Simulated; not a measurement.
{"formula": "In5Ga4Bi2", "space_group": "C2/m", "property": "orbital make-up of the electronic states", "method": {"name": "r²SCAN, with Löwdin's projections of the states", "program": "our DFT code", "known_error": "In our tests on 61 crystals, our DFT code and VASP agreed within 0.05 eV on a centre and 1 point on a share nine times in ten, but another choice of orbitals often changes a share by 10 to 60% of itself, and typically moves a centre by 0.1 eV, or by 0.3 for an early metal's d and 0.7 for a metal's p."}, "notes": ["Our DFT code projects the states on free atoms' orbitals, made orthogonal by Löwdin's method, and our own script averages over energy, so counts and shares are approximate.", "A shell's centre is the mean energy of the middle 80% of its filled states, over all its element's atoms, and its marks are the means around their 10% and 90% points. Its count includes its share of the bonds, so a formally empty shell has one too.", "Energies are from the Fermi level, and states are counted down to −17 eV. A shell may have gaps between its marks, so its centre is a mean and needn't be a level. Weight in a distant band can pull a mark far out, and the centre too.", "Densities of states are of both spins, and are converged to about 5%, except beside narrow peaks and in dips. Those at the Fermi level are averaged over about 0.1 eV, so beside a steep edge they take in its tail.", "The rest of the states lies in shells that aren't named, such as most elements' outer s, or in no orbital, as between the atoms.", "These states are calculated without spin–orbit coupling, which would split Bi 6p and In 5p."], "caution": "The crystal's structure or ground state is in some doubt; see the notes after the results.", "values": {"filled_shells": {"In 5s": {"electrons_per_atom": 1.3, "centre_eV": -4.59, "lower_mark_eV": -8.1, "upper_mark_eV": -1.1}, "In 5p": {"electrons_per_atom": 1.6, "centre_eV": null, "lower_mark_eV": null, "upper_mark_eV": -0.6}, "Ga 4s": {"electrons_per_atom": 1.2, "centre_eV": -5.98, "lower_mark_eV": -9.4, "upper_mark_eV": -1.7}, "Ga 4p": {"electrons_per_atom": 2.0, "centre_eV": -3.54, "lower_mark_eV": null, "upper_mark_eV": -0.6}, "Bi 6s": {"electrons_per_atom": 1.8, "centre_eV": -10.63, "lower_mark_eV": -11.9, "upper_mark_eV": -4.7}, "Bi 6p": {"electrons_per_atom": 3.1, "centre_eV": -2.64, "lower_mark_eV": -6.1, "upper_mark_eV": -0.6}}, "states_at_the_fermi_level_per_eV_per_atom": 0.34, "mean_states_per_eV_per_atom_in_ranges_from_the_fermi_level": {"−1.5 to 0 eV": 0.45, "−0.3 to 0 eV": 0.4, "0 to 0.3 eV": 0.35, "0 to 1.5 eV": 0.41}, "shares_at_the_fermi_level_percent": {"In 5p": 26, "Ga 4p": 25, "Bi 6p": 22, "In 5s": 16, "Ga 4s": 7, "Bi 6s": 2, "the rest": 2}, "states_at_the_fermi_level_per_eV_per_atom_of_its_element": {"In 5s": 0.12, "In 5p": 0.2, "Ga 4s": 0.068, "Ga 4p": 0.23, "Bi 6s": 0.031, "Bi 6p": 0.41}}, "structure": {"cell": {"a": 24.545, "b": 4.409, "c": 5.334, "beta": 92.28}, "sites": [["In", "2a", 0, 0, 0], ["In", "4i", 0.3118, 0, 0.5659], ["In", "4i", 0.3951, 0, 0.0159], ["Ga", "4i", 0.0833, 0, 0.6214], ["Ga", "4i", 0.4516, 0, 0.5758], ["Bi", "4i", 0.1973, 0, 0.8534]], "relaxed_in": "r²SCAN", "starting_structure": "a calculated one from the Alexandria database"}, "ground_state": {"method": "r²SCAN", "program": "our DFT code", "energy_above_hull_meV_per_atom": 101, "magnetic_order": "none"}, "notes_on_the_results": {"notes": ["Part of In 5p lies far down, among the s bands, which pull its lower mark down to −9.8 eV, and can pull its centre too, which comes out at −3.64 eV, so neither is given as a value.", "Part of Ga 4p lies far down, among the s bands, which pull its lower mark down to −8.3 eV, so that isn't given as a value.", "Within 1.5 eV of the Fermi level the density of states, per eV and atom and averaged over about 0.1 eV, is highest (0.51) at −1.40 eV. Within 1.5 eV of the Fermi level it is lowest (0.34) at +0.10 eV.", "The remaining notes are on the crystal's structure and ground state.", "The crystal's relaxation moved far from the starting structure.", "Started from a learned potential's guess instead, DFT relaxes the crystal into another form, with space group C2/m and 25.96 Å³ per atom, which is 7 meV per atom lower, and which the energy above the hull doesn't count."]}, "run_times": {"this_property": ["Our DFT code, r²SCAN single point with density of states (11 atoms, 448 k-points, 2,925-point k-mesh for the density of states): 90 s on 16 vCPUs (AMD EPYC)."]}}